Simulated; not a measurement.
{"formula": "MnNiPd14", "space_group": "P4/mmm", "property": "Bader charges", "method": {"name": "r²SCAN, with Bader's analysis of the density", "program": "our DFT code", "known_error": "In our tests on over 100 crystals, our DFT code's and VASP's mean charges of an element differed by 0.01 e in the median, and by about 0.3 e at most, in perchlorates, where our DFT code's match a calculation with all the electrons."}, "notes": ["Sites are numbered by element in the order of the structure's list, and are given only where an element's atoms differ by 0.05 e or more.", "A Bader charge is not an oxidation state: in a salt it's usually smaller, and in an alloy it also counts how the atoms share the space.", "Our own script averages the atoms' charges, and gives any maximum of the density on a bond between two like atoms of a non-metal or metalloid to those atoms.", "Electrons between the atoms, as in an electride, count as an atom's unless the density has a maximum there.", "The remaining notes are on the crystal's structure and ground state.", "r²SCAN can give a metal moments that are too large, or that the real one lacks, and can choose the wrong order."], "values": {"mean_charges_e": {"Mn": 0.97, "Ni": 0.39, "Pd": -0.1}, "charges_of_unlike_sites_e": {"Pd1": -0.01, "Pd2": -0.03, "Pd3": -0.03, "Pd4": -0.17, "Pd5": -0.11}, "mean_basin_volumes_Å3": {"Mn": 10.5, "Ni": 11.2, "Pd": 15.2}}, "structure": {"cell": {"a": 5.486, "c": 7.812}, "sites": [["Mn", "1a", 0, 0, 0], ["Ni", "1c", 0.5, 0.5, 0], ["Pd", "1b", 0, 0, 0.5], ["Pd", "1d", 0.5, 0.5, 0.5], ["Pd", "2e", 0, 0.5, 0.5], ["Pd", "2f", 0, 0.5, 0], ["Pd", "8r", 0.2514, 0.2514, 0.2437]], "relaxed_in": "r²SCAN", "starting_structure": "a calculated one from the Alexandria database"}, "ground_state": {"method": "r²SCAN", "program": "our DFT code", "energy_above_hull_meV_per_atom": 12, "magnetic_order": "ferromagnetic"}, "run_times": {"this_property": ["Our DFT code, r²SCAN single point with Bader charges (16 atoms, 864 k-points, spin-polarised): 3.4 min on 16 vCPUs (Intel Xeon)."]}}